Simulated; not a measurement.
{"formula": "ScZr2Co3", "space_group": "P4/mmm", "property": "optical response and colour of a metal", "method": {"name": "r²SCAN", "program": "dft", "known_error": "In our tests on 21 metals, its reflectance near 633 nm missed the measured one by 4 percentage points in the median, but by 19 to 28 in copper, TiN and AuAl₂, and in an earlier test by 38 in VN."}, "notes": ["The spectrum is that of independent particles, without local fields or spin–orbit coupling. The free electrons' damping isn't calculated, but taken as 0.1 eV. The transitions between bands are smeared by 0.1 eV, and their lifetimes, which would smooth peaks and dips, are left out.", "A reflectance is a flat surface's at normal incidence, and the colour is that of its mirror reflection in daylight. They and ε are means over polarisations. The film is free-standing and has that mean ε, and the sunlight is AM1.5G. The sphere is far smaller than the wavelength, and a value for a range is a mean over photon energy.", "These are the figures of the magnetic order that is given, and can change much with that order. The plasma energy and colour can be far off if the moments are false.", "The lowest plasmon is taken as the first energy at which ε₁ rises through zero with an ε₂ under 2, or under 5 if that zero is sharp. The strongest peak of energy loss can lie far higher. Over 8 eV ε₁ often grazes zero, so the plasmon can be many eV wide, and another zero could have counted. Its energy hasn't been tested against measurement.", "The remaining notes are on the crystal's structure and ground state.", "r²SCAN puts the magnetic metals Cr, Fe and Co too low in energy beside many of their compounds, so one that has been made can seem unstable, most of all where that element is among its competing phases.", "r²SCAN can give a metal moments that are too large, or that the real one lacks, and can choose the wrong order."], "values": {"unscreened_plasma_energy_of_free_electrons_eV": 4.18, "least_unscreened_plasma_energy_over_polarisations_eV": 3.74, "polarisation_of_plasmon_and_onset": "across c", "lowest_plasmon_eV": 14.26, "interband_onset_eV": null, "reflectance_percent": {"450 nm": 51, "550 nm": 46, "633 nm": 45, "650 nm": 45}, "permittivity_at_633_nm": {"ε1": 11, "ε2": 16}, "interband_ε2": {"0.5 eV": 30, "0.75 eV": 17, "1 eV": 12, "1.25 eV": 11, "1.5 eV": 12, "2 eV": 16, "3 eV": 18, "5 eV": 11}, "colour_CIELAB": {"L*": 74, "a*": -1, "b*": -5, "C*": 5}, "sunlight_absorbed_by_an_opaque_piece_percent": 50, "daylight_through_a_10_nm_film_percent": 24, "width_of_hyperbolic_range_eV": 0.0, "absorption_of_a_small_sphere_in_water_um2_per_um3": {"400 to 700 nm": 10, "700 to 1350 nm": 7.4}, "mean_interband_ε2_from_800_to_2500_nm": 15}, "structure": {"cell": {"a": 3.193, "c": 9.576}, "sites": [["Sc", "1a", 0, 0, 0], ["Zr", "2g", 0, 0, 0.3305], ["Co", "1d", 0.5, 0.5, 0.5], ["Co", "2h", 0.5, 0.5, 0.1721]], "relaxed_in": "r²SCAN", "starting_structure": "a calculated one from the Alexandria database"}, "ground_state": {"method": "r²SCAN", "program": "dft", "energy_above_hull_meV_per_atom": 6, "magnetic_order": "ferromagnetic"}, "notes_on_the_results": {"notes": ["The free electrons' plasma energy is 4.18 eV (4.4 across c and 3.7 along c). The plasmon is given for light polarised across c, where the crystal conducts best. That polarisation's ε₁ first rises through zero at 1.17 eV, but with an ε₂ of 12 that is too damped to count as a plasmon. The lowest zero that is sharp, or has little loss, is the plasmon at 14.26 eV.", "Up to 8 eV, the mean ε₂ of the transitions between bands has a local peak of 21 at 2.6 eV. For light polarised across c, the ε₂ of the transitions between bands is already over 1 at 0.3 eV, the lowest energy that is looked at, so no onset is given. A clear window, in which it stays under 1 just above the plasmon, is looked for only where the plasmon lies under 5 eV.", "Between 0.5 and 5 eV, a small sphere of it in water absorbs with its most prominent peak at 1.14 eV, where its cross-section for each volume is 9.5 μm² per μm³ and ε is −1.2 + 12i for the polarisation that absorbs most. By 5 eV that cross-section has risen further, to 47. The sphere's plasmon needs ε₁ near −3.5 and a small ε₂.", "From 3.84 eV to 3.92 eV, ε₁ is negative for one polarisation and positive for another, and that is the widest of several such stretches. But to count as hyperbolic it has to be larger in size than ε₂ in both, and no such range is 0.05 eV wide. Within that stretch it comes nearest at 3.86 eV, where ε is 0.33 + 17i across c and −0.35 + 17i along c.", "The remaining notes are on the crystal's structure and ground state.", "The crystal lies 6 meV per atom above another structure of this formula, one from Alexandria in space group P-3m1."]}, "run_times": {"this_property": ["r²SCAN single point with independent-particle optics (6 atoms, 968 k-points, 484-point k-mesh for the optics, 107 bands, k·p interpolation between the k-points, spin-polarised): 79 s on 4 vCPUs (AMD EPYC)."]}}